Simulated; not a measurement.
{"property": "core-level binding energies and their shifts (XPS)", "surface": "hydroxylated β-Ga₂O₃(010), with 5.8 terminal OH and 5.8 bridging OH per nm²", "species": "What this step leaves on the surface.", "step": "Surface group's replacement, on hydroxylated β-Ga₂O₃(010), with 5.8 terminal OH and 5.8 bridging OH per nm²: aniline replaces a surface OH with NHPh, releasing H₂O", "equation": "OH* + aniline → NHPh* + H₂O", "notation": "A star marks what is bound to the surface.", "molecules": ["aniline", "H₂O, water"], "structure_from": "r²SCAN+rVV10 in our DFT code relaxed it, after a search with a learned potential. In that functional the step's energy is +0.15 eV, where a negative one is downhill. That doesn't show that the step occurs, and the product may have lower forms.", "series": ["Core levels after a step on several surfaces: aniline replaces a surface OH with NHPh, releasing H₂O, changing the surface", "Core levels after a step on hydroxylated β-Ga₂O₃(010), with 5.8 terminal OH and 5.8 bridging OH per nm²: HY replaces a surface OH with Y, releasing H₂O, changing the molecule HY"], "slab": "The slab was cut from the bulk crystal, with 6 planes, of which the lowest 2 are held. Water was split on it, at places that were sought with the learned potential PET-MAD and ranked in r²SCAN+rVV10. Its back has the same ending, which is held too. Here its cell has 87 O, 48 Ga, 37 H, N and 6 C in all, on 1.37 nm², which makes 0.73 of the added species per nm². The clean face is metastable, as a rearranged form of a slab of 168 atoms lies about 0.9 eV lower in r²SCAN+rVV10.", "definition": "A binding energy is the energy that takes one electron out of that atom's core shell, with the other electrons relaxed and the nuclei held, as in the main line of an X-ray photoelectron spectrum (XPS). It counts from the clean face's vacuum level, with the substrate's own lines held where they are on the clean face, as spectra are aligned in practice. A measured spectrum counts from the sample's Fermi level, and so lies several eV lower, so it's the distances between the lines here, the substrate's included, that compare with one. A shift is this line less the other, so that a positive one is a higher binding energy. Its initial-state part is the change in the depth of the shell's Kohn–Sham level without a hole, and its final-state part is the rest, which is negative where the hole is better screened. Satellites, multiplets and vibrations are left out.", "method": "Plane-wave PAW DFT in VASP 6.6.1, in r²SCAN, HSE06 and PBEsol, all on that one structure, with a cutoff of 450 eV, real-space projectors, Gaussian smearing of 0.05 eV, the Γ point, and the Coulomb kernel cut off across the vacuum. The PAW files are O, Ga_d, H, N_GW and C. Each energy is the difference of two self-consistent total energies, with and without the hole (ΔSCF). The hole is spherical and has no spin, and the rest of the core is frozen. The runs have no spin. The electron leaves the slab. Our own classical correction turns the thin slab, with a hole in every cell, into a thick solid with one hole. It treats the hole as a charge in a layered dielectric (after Komsa and Pasquarello, Phys. Rev. Lett. 110, 095505, 2013), whose permittivity is the slab's own answer to a field in r²SCAN. With a hole the bands' fillings are held, with few or no empty bands, so VASP's warnings of too few bands and of their order are expected. The energy is minimised until a step gains under 3 meV, or for at most 16 steps (twice, if those still gain over 30), in PBEsol from the ground state's orbitals, and then in each other functional from the last one's. That aims at the state which grows out of the ground state, though where the hole pulls an empty level down, electrons can drift into it. Charges are Bader's, from critic2, and count the hole's own. They're only a rough guide to a shift, since a hole makes its atom's basin swell, and the border between two atoms of one element moves easily. So a species' gain of Bader electrons overstates what the hole draws from the slab, most of all where its atom is bonded to the surface. A bond here is a distance within about 0.4 Å of the sum of two covalent radii.", "scale": "The calculation gives only differences, so each functional is made to match one measured line of each element, which no shift depends on: N 1s at 405.52 eV in NH3 gas (as given by Jana and Herbert, 2023); C 1s at 290.84 eV in CH4 gas (as given by Wang and Chong, 2025); Ga 2p3/2 at 1116.4 eV from the Fermi level in gallium (as given by the X-Ray Data Booklet), with HSE06 made to match r²SCAN on GaMe3 gas instead; O 1s at 539.9 eV in H2O gas (as given by Ozaki et al., 2016). ", "known_errors": "Our lab check was on OH, water and small molecules on oxides, half of them on TiO₂. r²SCAN missed 14 measured shifts between two lines of one element in one sample by 0.30 eV on average, or 11% of their mean size (HSE06 by 0.31 eV and PBEsol by 0.29 eV), and by 1.1 at most, and had the right sign in 14 of the 14 of 0.2 eV or more. It missed 4 distances between lines of unlike elements by 0.34 eV on average, or 0.16% (HSE06 by 0.26 eV and PBEsol by 0.53 eV), and by 0.5 at most. That met our own marks. It had no case like this one, with such a species on this sort of substrate, so these values' errors may be larger. The scale of Ga is set in a metallic crystal, and carries over to other materials less well. On such scales r²SCAN's binding energies of gases were off from measurements by -0.1 to +0.1 eV for Sn, -1.2 to -0.3 eV for Ti, -1.1 to -0.3 eV for Cr, +0.3 to +0.4 eV for Fe and +0.2 to +0.9 eV for Co (at most 0.3%), and no other element was tested. A distance between such a line and another element's has that error too, and shifts between like compounds should be surer. On the molecules by which we chose the PAW files, r²SCAN's shifts differed on average from those of all-electron PySCF, whose whole core relaxes, by 0.04 eV for N (1%; 8 molecules; 0.02 eV in the final-state part alone), 0.05 eV for C (1%; 10 molecules; 0.03 eV in the final-state part alone), 0.04 eV for Ga (2%; 4 molecules; 0.29 eV in the final-state part alone) and 0.03 eV for O (2%; 8 molecules; 0.05 eV in the final-state part alone). In tests on a few insulators and semiconductors, a line moved by 0.03 eV on average and 0.16 at most with the holes twice as far apart, at the same coverage (21 holes, in PBEsol); by 0.03 eV on average and 0.10 at most with a thicker slab (9 holes, in PBEsol); by 0.01 eV on average and 0.08 at most with a finer k-mesh (15 holes, in PBEsol); by 0.03 eV on average and 0.13 at most with a cutoff of 600 eV and exact projectors (9 holes, in r²SCAN). Between our thin slabs of one compound, the distance of the substrate's own lines from each other varies by up to about 0.4 eV (0.7 in SrTiO₃). No shift of a surface species from a free molecule was checked against measurements, and such a one also has the error of the face's vacuum level. The lines are for this coverage, and include the field of the species in the other cells. In three PBEsol tests outside metals, a quarter of the coverage moved a line by 0.14 to 0.37 eV, or 14 to 27% of the species' change to the vacuum level. A line also depends on its structure: bonds 0.02 Å shorter moved one molecule's Hf 4f by 0.22 eV.", "substrate": {"about": "Its own lines are of a hole on one atom near the clean slab's middle, which is only 6 Å under its outermost atoms, moved by their initial-state shifts to the mean of that element's atoms there.", "binding_energy_eV": {"Ga 2p3/2": {"r²SCAN": 1122.49, "HSE06": 1122.66, "PBEsol": 1122.23}, "O 1s": {"r²SCAN": 535.74, "HSE06": 535.76, "PBEsol": 535.77}}, "standard_deviation_of_those_atoms'_levels_in_r²SCAN_eV": {"Ga": 0.1, "O": 0.19}, "electronic_permittivity_in_the_slab's_middle_in_r²SCAN": 3.8, "change_of_the_vacuum_level_from_the_clean_face's_in_r²SCAN_eV": 0.24}, "lines": [{"line": "N 1s", "atom": "N1", "which_is": "N in C6H6N, bonded to H and C, and to Ga of the surface", "atoms_like_it_with_itself": 1, "bond_lengths_ang": {"H": [1.01], "C": [1.38], "surface Ga": [1.88]}, "height_over_the_clean_face's_outermost_heavy_atom_ang": -0.1, "binding_energy_eV": {"r²SCAN": 402.36, "HSE06": 402.38, "PBEsol": 402.44}, "shifts": [{"from": "free aniline's N bonded to 2 H and C", "eV": {"r²SCAN": -2.92, "HSE06": -2.89, "PBEsol": -2.87}, "initial-state_part_in_r²SCAN_eV": -0.98, "final-state_part_in_r²SCAN_eV": -1.94}], "in_r²SCAN": {"bader_charge_without_and_with_the_hole_e": [-1.41, -1.28], "species'_gain_of_bader_electrons_with_the_hole": 0.26, "correction_for_the_hole's_images_already_included_eV": 2.62}}, {"line": "C 1s", "atom": "C2", "which_is": "C in C6H6N, bonded to N and 2 C", "atoms_like_it_with_itself": 1, "bond_lengths_ang": {"N": [1.38], "C": [1.41, 1.41]}, "height_over_the_clean_face's_outermost_heavy_atom_ang": 0.8, "binding_energy_eV": {"r²SCAN": 290.02, "HSE06": 290.14, "PBEsol": 290.04}, "shifts": [{"from": "free aniline's C bonded to N and 2 C", "eV": {"r²SCAN": -1.31, "HSE06": -1.27, "PBEsol": -1.36}, "initial-state_part_in_r²SCAN_eV": -0.2, "final-state_part_in_r²SCAN_eV": -1.11}], "in_r²SCAN": {"bader_charge_without_and_with_the_hole_e": [0.47, -0.83], "species'_gain_of_bader_electrons_with_the_hole": 0.15, "correction_for_the_hole's_images_already_included_eV": 2.78}}, {"line": "C 1s", "atom": "C3", "which_is": "C in C6H6N, bonded to H and 2 C", "atoms_like_it_with_itself": 5, "bond_lengths_ang": {"H": [1.09], "C": [1.39, 1.41]}, "height_over_the_clean_face's_outermost_heavy_atom_ang": 1.4, "binding_energy_eV": {"r²SCAN": 288.7, "HSE06": 288.77, "PBEsol": 288.75}, "shifts": [{"from": "free aniline's C bonded to H and 2 C (the mean of 2 such atoms, at 289.86 eV in r²SCAN)", "eV": {"r²SCAN": -1.17, "HSE06": -1.14, "PBEsol": -1.21}, "initial-state_part_in_r²SCAN_eV": -0.06, "final-state_part_in_r²SCAN_eV": -1.11}], "in_r²SCAN": {"bader_charge_without_and_with_the_hole_e": [0.0, -1.26], "species'_gain_of_bader_electrons_with_the_hole": 0.14, "range_of_the_like_atoms'_initial-state_shifts_from_this_one_eV": [-0.06, 0.17], "correction_for_the_hole's_images_already_included_eV": 2.79}}, {"line": "Ga 2p3/2", "atom": "Ga4", "which_is": "surface Ga bonded to 4 O, and to N of the species", "atoms_like_it_with_itself": 1, "bond_lengths_ang": {"O": [1.9, 1.91, 1.96, 2.07], "species N": [1.88]}, "height_over_the_clean_face's_outermost_heavy_atom_ang": -1.8, "binding_energy_eV": {"r²SCAN": 1122.22, "HSE06": 1122.37, "PBEsol": 1121.99}, "shifts": [{"from": "the substrate's own line", "eV": {"r²SCAN": -0.27, "HSE06": -0.29, "PBEsol": -0.24}, "initial-state_part_in_r²SCAN_eV": -0.17, "final-state_part_in_r²SCAN_eV": -0.1}], "in_r²SCAN": {"bader_charge_without_and_with_the_hole_e": [1.9, 2.27], "correction_for_the_hole's_images_already_included_eV": 2.45}}], "agreement_of_the_functionals": {"shifts_whose_sign_they_agree_on": 4, "shifts_whose_sign_they_disagree_on": 0, "their_mean_span": "0.07 eV, or 5% of the shifts' mean size"}, "clean_face's_top_atoms'_binding_energies_in_r²SCAN_eV": ["Ga bonded to 4 O, 1.6 Å deep: 1122.52", "Ga bonded to 5 O, 1.9 Å deep: 1122.60", "Ga bonded to 6 O, 3.2 Å deep: 1122.49", "Ga bonded to 4 O, 3.4 Å deep: 1122.70"], "structure": {"about": "In Å, with z along the outward normal. The atoms with lines are numbered, and the rest of the species and the slab's nearest atoms follow.", "cell_ang": [[11.595, 0.0, 0.0], [-2.913, 11.854, 0.0], [0.0, 0.0, 26.0]], "atoms": ["N1 0.00 0.00 0.00", "C2 -0.09 0.99 0.96", "C3 -1.31 1.35 1.55", "Ga4 0.78 0.12 -1.71", "C -1.37 2.34 2.52", "C -0.22 2.99 2.95", "C 1.00 2.63 2.38", "C 1.07 1.65 1.41", "H -0.81 -0.61 -0.01", "H -2.22 0.86 1.22", "H -2.34 2.60 2.95", "H -0.27 3.76 3.71", "H 1.91 3.12 2.71", "H 2.03 1.36 0.99", "O -0.35 0.11 -3.24", "O 1.09 2.01 -1.77", "O 1.05 -1.82 -1.70", "O 2.28 0.20 -3.13", "H 0.57 -2.30 -0.97", "O -2.02 -1.85 -1.68", "H 1.75 3.95 0.37", "H 3.25 2.55 -0.88", "H -0.82 3.91 0.60", "H -2.55 2.56 -0.86", "H -2.97 -1.81 -1.42", "O -0.50 -3.46 -0.29", "O 2.61 4.14 -0.05", "Ga 0.91 0.07 -4.73", "Ga 2.48 2.23 -3.10", "O -2.02 2.16 -1.59", "Ga -0.38 3.06 -1.55", "Ga -1.93 -0.76 -3.21", "O 3.78 2.14 -1.60", "O -0.35 4.25 -0.17", "Ga 1.10 -2.86 -3.21", "H 5.16 0.54 0.14", "O -3.31 4.08 -0.05", "H -4.20 3.96 0.32"]}, "run_times": ["the ground state of a slab in VASP, in PBEsol and then r²SCAN and then HSE06, with its answer to a field (179 atoms): 3,860 s on 16 vCPUs (AMD EPYC).", "a core hole of a slab in VASP, in PBEsol and then r²SCAN and then HSE06, 4 runs (179 atoms): 2,722 to 3,911 s each on 16 vCPUs (AMD EPYC)."]}